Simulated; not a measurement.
{"formula": "Li2Sr4Cd3P6", "space_group": "Cmcm", "property": "spin–orbit splittings at the band edges", "method": {"name": "r²SCAN with spin–orbit coupling", "program": "dft", "known_error": "In our tests on 11 semiconductors with no atom heavier than tellurium, r²SCAN's split-off energies were typically 5% under the measured ones (in Carrier and Wei, arXiv:cond-mat/0403409), while its gaps are usually too narrow, and its spin splittings have had only one test against measurement (Sakano et al., arXiv:1205.3005)."}, "notes": ["The bands, and so the gap, were made self-consistent with spin–orbit coupling, with no atom moved.", "The crystal has an inversion, which with time reversal keeps every level twofold, so no band's spins are split.", "Coordinates of k are in the reciprocal axes of the conventional cell."], "values": {"r²SCAN_gap_without_the_coupling_eV": 0.98, "r²SCAN_gap_with_the_coupling_eV": 0.98, "valence_top_at": "zone-boundary point k = (0, 1, 0)", "conduction_bottom_at": "near k = (0, 0.58, 0)", "valence_spin_splitting_meV": 0, "valence_spin_splitting_coefficient_α_eV_Å": 0, "conduction_spin_splitting_meV": 0, "conduction_spin_splitting_coefficient_α_eV_Å": 0}, "structure": {"cell": {"a": 4.37, "b": 19.444, "c": 16.052}, "sites": [["Li", "4c", 0, 0.0609, 0.25], ["Li", "4c", 0, 0.3495, 0.25], ["Sr", "8f", 0, 0.3285, 0.569], ["Sr", "8f", 0, 0.485, 0.1223], ["Cd", "4c", 0, 0.2014, 0.25], ["Cd", "8f", 0, 0.1495, 0.6193], ["P", "4c", 0, 0.6175, 0.25], ["P", "4c", 0, 0.9323, 0.25], ["P", "8f", 0, 0.0571, 0.0156], ["P", "8f", 0, 0.2776, 0.1136]], "relaxed_in": "r²SCAN", "starting_structure": "a guess, made by putting other elements into another crystal's structure, and relaxing or resizing it with learned potentials"}, "ground_state": {"method": "r²SCAN", "program": "dft", "energy_above_hull_meV_per_atom": 0, "magnetic_order": "none"}, "notes_on_the_results": {"notes": ["Without the coupling, the valence edge at the zone-boundary point k = (0, 1, 0) has three levels within 230 meV. With it, the second pair of levels there lies 74 meV lower than the first, and the third 232 meV lower. The closest fit to one threefold level has a split-off energy of 24 meV. That doesn't count as a value, since unrelated levels can fit so small an energy by chance.", "Without the coupling, the conduction edge isn't a threefold level that lies clear of the other bands, so it gets no split-off energy.", "The remaining notes are on the crystal's structure and ground state.", "At its size, the gap in r²SCAN is typically 20 to 40% too narrow, by our tests, and can be under half the real one."]}, "run_times": {"this_property": ["r²SCAN+SOC single point with band energies (30 atoms, 24 k-points, with a search for the band edges over many further k-points): 90 s on 16 vCPUs (Intel Xeon)."]}}